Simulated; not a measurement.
{"formula": "MgSO4·H2O", "space_group": "C2/c", "property": "point defect", "of": {"defect": "O vacancy", "site": ["O", "4e", 0, 0.8812, 0.25]}, "method": {"name": "HSE06 supercell at one k-point, with the atoms held where r²SCAN left them after a search in PBEsol, and corrected for its size", "program": "VASP 6.6.1, with our DFT code for the band gap and the permittivities, and pydefect 0.10.1 for the correction", "known_error": "Seven anion vacancies' levels were 0.5 eV from measured ones on average."}, "notes": ["Only the nearest neighbours are listed, so longer bonds may be left out.", "The remaining notes are on the crystal's structure and ground state.", "The gap in r²SCAN is typically 20 to 30% too narrow, by our tests."], "caution": "Some of these results are doubtful; see the notes after them.", "values": {"host_band_gap_eV": 7.67, "stable_charges": [2, 0], "further_charges_may_be_stable": true, "transition_levels": [{"charges": "+2/0", "above_valence_band_eV": 2.42, "below_conduction_band_eV": 5.25}]}, "structure": {"cell": {"a": 6.783, "b": 7.775, "c": 7.507, "beta": 116.09}, "sites": [["Mg", "4c", 0.25, 0.25, 0], ["H", "8f", 0.0875, 0.0439, 0.7057], ["S", "4e", 0, 0.4113, 0.25], ["O", "4e", 0, 0.8812, 0.25], ["O", "8f", 0.0259, 0.3037, 0.1013], ["O", "8f", 0.1972, 0.477, 0.8466]], "relaxed_in": "r²SCAN", "starting_structure": "a measured one from the Crystallography Open Database"}, "ground_state": {"method": "r²SCAN", "program": "our DFT code", "energy_above_hull_meV_per_atom": 0, "magnetic_order": "none"}, "notes_on_the_results": {"notes": ["Charges from +2 to 0 were calculated, in a supercell of 90 atoms whose images lie 10.3 Å apart. There, at one mean-value k-point, away from Γ, VASP relaxed ten defect structures with PBEsol, and then, with r²SCAN, the best at each charge that the defect held. A relaxation stops, often at its first step in the second functional, once it is predicted to gain under 4 meV more in the first or 8 meV in the second, and that gain is counted. One that runs out of steps may have up to 50 meV left. The size correction (after Kumagai and Oba) uses a static permittivity of 4.5 to 7.8 by axis. Of three sites it is on the one that is lowest at a charge of +2, by 0.29 and 0.59 eV in PBEsol. Its other charges were started only there, and on another site its levels may differ.", "VASP then ran HSE06 on three of the defect's structures and on the perfect cell, with the atoms held. Those are the states that were stable in r²SCAN or might become so, and the hybrid hasn't tested any other charge. The valence-band top is the perfect cell's highest level, moved by r²SCAN's step from its k-point to the true top, and the gap of 7.7 eV is HSE06's by our DFT code.", "As the Fermi level rises through the gap, the defect's charge goes from +2 to 0. (+2/0) lies 2.42 eV above the valence-band top and 5.25 eV below the conduction-band bottom. It takes more than one electron at once (negative U), and there the charge +1 lies 2.21 eV higher. No negative state was found to be stable in the gap.", "Counting from the valence-band top, the study from r²SCAN's energies, in the same gap, has (+2/0) at 2.32 eV.", "At a charge of +2, one H atom nearby moves 1.8 Å away from the site, and then has 1 O at 1.00 Å, while one other H atom moves 1.8 Å away from the site. At a charge of 0, its 2 nearest H (at first 0.99 Å away) move about 0.6 Å inwards.", "No run was made at a negative charge, since the search stops where PBEsol shows no level of the defect's own for more electrons, so such a state isn't ruled out.", "HSE06 often makes so wide a gap too narrow, by a few tenths of an eV or, in the widest, by over 2 eV, so levels may lie further from one edge or both than is given, and one just inside the true gap may be missed."]}, "run_times": {"this_property": ["Our DFT code, r²SCAN single point (18 atoms, 63 k-points): 14 s on 4 vCPUs (Intel Xeon).", "Our DFT code, HSE06 single point (18 atoms, 30 k-points): 28 s on 16 vCPUs (Intel Xeon).", "Our DFT code, r²SCAN single point with band energies (18 atoms, 135 k-points, bands at 4 k-points): 21 s on 4 vCPUs (Intel Xeon).", "Our DFT code, r²SCAN DFPT Γ-point phonons, permittivity and Born charges with their ground state (18 atoms, 63 k-points, further k-points of its own for the field's response): 24 s on 16 vCPUs (AMD EPYC).", "pydefect, finite-size charge corrections, 11 runs: 2 to 3 s each on 4 vCPUs, summing to 23 s.", "Its runs, timed or not, include those on the perfect crystal, and the semilocal search for the defect's structures."]}}